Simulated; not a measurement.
{"material": "amorphous SiO₂/largely crystalline HfO₂ with an oxide layer of 75% P and 25% Nb", "family": "dipole layers between amorphous silica and largely crystalline hafnia", "design": {"dopant": "Nb", "codopant": "P", "share": 75}, "added_cations_1e14_per_cm2": {"Nb": 1.81, "P": 5.44}, "method": "Learned potentials made this structure. NEP89 quenched the two films, and PET-MAD relaxed them, and then, with every mass set to 25 u, melted the middle of the stack at 5000 K, held it at 3200 K for 4.5 ps, cooled it to 1400 K in 9 ps and then to 100 K, and relaxed it. r²SCAN at 500 eV (PAW, Γ point, dipole correction) then relaxed it for up to 12 steps, towards 0.12 eV/Å. Atoms tagged 0 stayed where the potentials put them, and those tagged 2 moved as one body. The undoped stacks' and crystalline oxides' values were calculated beforehand in the DFT code, with the same PAW files. A threshold shift is the vacuum step of a blank, which is the same stack with a layer of HfO₂, less this stack's. Each film's order is measured by the strongest Bragg peak of its outermost 12 cations, which is 1 in a perfect crystal. With only that many atoms, even a glass has a sizeable peak by chance. They are mostly atoms that are held during the melt, so either film can be less ordered nearer the layer. A cell counts only if a chain of bonds to oxygen joins the silica to the hafnia. By our own rule, a bond is within 1.25 times the sum of two covalent radii, or 3.1 Å for Ag, Cd, Hg, Tl, Pb, Bi and Po. This test wasn't applied to the blank's cells, or to those of the check against measurements. In trials with P alone, no chain of bonds joined the silica to the hafnia in 3 of 16 cells. The shift of such a cell is that of two separate faces with the oxide between them, and not of a bonded gate stack.", "check_against_measurements": "This method missed its check: for six elements, differences between mean shifts were 0.32 V off, where 0.25 was allowed and predicting no change gives 0.44. That supports a large change's direction, and not its size. The other quantities are unchecked. No measured shift was compared for Nb. No measured shift was compared for P.", "limits": "There is no silicon channel, gate metal or fixed charge, and the layer was put at the interface by hand. The potentials have no explicit long-range electrostatics. PET-MAD's energies favour large dipoles more than r²SCAN's do, so it probably exaggerates differences between layers. The slab's free faces can set its gap. The melt's height is fixed by an assumed volume for each oxide, which the added thickness mostly repeats.", "zero_of_the_shifts": "The blank only adds HfO₂ to HfO₂, which should shift nothing, yet its vacuum step lies 0.26 ± 0.05 V from that of the stack with no layer, for an unknown cause. So the zero of these shifts is unsure by about that much, and those from the blank were mostly more negative than the measured ones.", "threshold_shift_of_all_cells_V": {"mean": -0.595, "standard_error": 0.086, "cells": 114, "mean_from_the_stack_with_no_layer": -0.318}, "r2SCAN": {"vacuum_step_hafnia_less_silica_eV": -0.239, "slab_gap_eV": 3.683, "highest_filled_state_shares": {"O": 0.96, "Si": 0.0, "Hf": 0.04, "Nb": 0.01, "P": 0.0}, "lowest_empty_state_shares": {"O": 0.32, "Si": 0.02, "Hf": 0.01, "Nb": 0.65, "P": 0.0}, "threshold_shift_V": -1.321, "largest_force_left_eV_per_angstrom": 0.085, "dopants": {"Nb": {"effective_coordination_number": 4.12, "oxygen_bond_angstrom": 1.895, "share_of_its_oxygens_on_Si": 0.25, "share_of_its_oxygens_on_Hf": 0.5}, "P": {"effective_coordination_number": 3.88, "oxygen_bond_angstrom": 1.535, "share_of_its_oxygens_on_Si": 0.3, "share_of_its_oxygens_on_Hf": 0.52}}, "strongest_Bragg_peak_of_the_outermost": {"Hf": 1.0, "Si": 0.56}, "fewest_bonds_to_cut_to_part_the_films": 6, "Si_O_Si_bridges": 44, "oxygens_on_one_Si": 9, "O_O_bonds": 0}, "structure_from_the_learned_potentials": {"cell_angstrom": [10.5, 10.5, 30.0], "elements": "O O Si O O O O Si Si O O Si O O O Si O O Si Si Si O O Si O O O Si O O Si Si O O O O O Si Si O O O Si Si O O Si O O Si O O O O O O O O O Si O Si Si O O O O Si Si O O Si O Hf O Hf O Hf Hf O O Hf Hf O O O O Hf O O O O O O O Hf O Hf O Hf O Hf O O Hf O O Hf O O O Hf O Hf O O O O O Hf O O O Hf O O O O Hf Hf O Hf Hf Hf O O O Hf O O O O O Hf Nb O P O O O O O O O O O O O O P P P O O O P P O O Nb O O", "tags": "0111010001010011100100100000110011000100101011101110101000011010111101111122111211212222112221121111121221112222222211111211121212211212222112221111111111111111111111111111", "positions_angstrom": [[2.293, 9.936, 7.089], [7.917, 0.64, 9.821], [4.529, 8.0, 13.508], [2.715, 5.777, 10.609], [10.026, 10.475, 7.294], [9.414, 8.024, 11.602], [7.614, 9.796, 5.985], [3.198, 8.731, 6.495], [0.568, 2.601, 8.562], [3.786, 2.818, 13.492], [9.346, 1.275, 5.197], [4.272, 10.002, 11.325], [1.461, 1.271, 8.57], [9.196, 4.045, 5.329], [5.808, 2.745, 11.808], [6.801, 5.851, 9.569], [4.166, 7.845, 15.049], [6.15, 9.936, 8.141], [1.002, 10.329, 7.989], [7.094, 3.644, 11.397], [3.392, 6.002, 7.371], [3.493, 7.612, 7.648], [8.339, 2.664, 11.587], [0.441, 7.893, 5.694], [5.853, 1.203, 6.179], [0.282, 7.858, 7.336], [1.754, 5.787, 7.437], [6.083, 5.442, 6.636], [8.23, 6.503, 9.888], [5.55, 0.09, 10.589], [0.398, 6.431, 8.146], [9.341, 2.633, 6.118], [6.94, 4.247, 9.885], [3.55, 3.349, 10.745], [2.081, 8.043, 5.422], [0.166, 2.857, 7.02], [4.703, 9.292, 6.013], [2.908, 4.393, 9.693], [6.062, 10.117, 6.524], [10.09, 9.16, 5.113], [4.594, 9.491, 12.84], [6.029, 2.026, 8.64], [5.895, 5.965, 12.218], [9.2, 10.286, 5.889], [1.044, 9.511, 9.428], [1.495, 3.782, 9.197], [2.06, 9.718, 10.651], [9.614, 5.577, 7.551], [1.241, 7.381, 11.763], [4.384, 3.442, 12.126], [9.767, 2.468, 9.474], [6.267, 6.156, 8.079], [5.932, 7.221, 13.208], [4.55, 5.86, 6.17], [2.976, 0.528, 11.116], [10.116, 6.56, 5.183], [7.469, 5.895, 5.863], [5.995, 3.833, 6.64], [8.076, 2.392, 7.098], [6.388, 0.56, 9.298], [0.124, 7.308, 14.011], [9.087, 5.544, 5.974], [8.965, 1.61, 10.55], [3.85, 4.76, 8.341], [3.412, 8.798, 10.556], [3.436, 7.161, 12.629], [5.771, 6.465, 10.67], [9.531, 6.585, 10.834], [6.465, 2.39, 7.122], [9.955, 0.673, 11.422], [0.232, 6.489, 9.714], [0.077, 8.291, 12.719], [6.389, 4.507, 21.232], [7.924, 0.384, 20.671], [4.6, 0.547, 22.877], [8.092, 1.809, 24.456], [9.794, 10.008, 21.189], [0.851, 5.93, 20.812], [2.81, 3.362, 19.519], [6.338, 2.96, 24.885], [1.918, 3.39, 17.791], [4.153, 6.441, 16.442], [9.838, 4.394, 23.354], [9.844, 4.755, 21.129], [4.599, 5.796, 22.872], [9.845, 0.518, 24.83], [1.089, 0.552, 22.873], [4.594, 7.056, 24.453], [8.222, 9.852, 18.89], [6.367, 9.717, 21.227], [9.848, 8.209, 24.883], [8.095, 8.525, 23.07], [4.597, 8.523, 23.065], [6.385, 6.986, 20.51], [1.111, 5.918, 18.808], [4.593, 1.809, 24.456], [6.078, 6.321, 16.826], [4.803, 5.912, 20.761], [0.828, 1.453, 13.428], [7.905, 5.572, 17.073], [5.745, 2.507, 17.738], [1.09, 1.809, 24.455], [2.876, 10.163, 21.354], [1.089, 3.276, 23.064], [1.091, 7.06, 24.45], [6.343, 1.688, 21.014], [9.749, 3.06, 17.468], [9.144, 1.161, 17.744], [6.349, 0.518, 24.828], [4.592, 3.27, 23.061], [2.841, 5.767, 24.816], [9.845, 9.646, 23.357], [8.088, 5.802, 22.873], [2.84, 4.39, 23.351], [8.089, 3.275, 23.066], [1.084, 5.8, 22.87], [7.572, 4.652, 18.9], [4.598, 4.584, 19.284], [8.121, 1.946, 19.343], [9.803, 8.603, 19.041], [2.653, 4.724, 21.115], [2.842, 8.207, 24.882], [1.489, 2.151, 20.361], [6.266, 3.143, 19.627], [0.082, 0.153, 18.808], [6.343, 5.767, 24.829], [8.502, 6.983, 18.568], [6.342, 8.208, 24.887], [4.707, 0.346, 20.79], [6.348, 9.642, 23.359], [8.1, 0.551, 22.875], [1.119, 0.288, 20.594], [8.086, 5.994, 20.389], [6.341, 4.394, 23.356], [2.01, 6.151, 16.464], [9.84, 2.96, 24.883], [2.842, 0.517, 24.824], [8.094, 7.056, 24.457], [2.841, 2.958, 24.881], [7.484, 1.315, 16.395], [0.351, 7.882, 17.437], [1.094, 8.526, 23.059], [9.839, 5.768, 24.826], [2.845, 9.642, 23.356], [0.761, 2.848, 16.361], [5.366, 2.31, 15.303], [3.186, 8.354, 19.306], [0.25, 3.908, 14.796], [2.805, 2.363, 15.654], [1.796, 5.238, 12.958], [8.515, 5.682, 14.835], [9.702, 5.475, 12.023], [7.159, 4.955, 12.359], [10.098, 5.623, 16.787], [4.144, 4.534, 15.435], [9.921, 9.719, 13.503], [9.886, 7.33, 20.654], [3.32, 7.345, 20.495], [4.638, 4.986, 12.504], [0.187, 0.343, 12.76], [0.788, 6.404, 17.339], [3.958, 3.07, 15.042], [0.222, 1.119, 16.297], [3.52, 7.549, 18.039], [7.219, 3.802, 16.18], [2.294, 6.296, 12.045], [6.511, 2.491, 16.432], [1.174, 9.643, 12.11], [1.731, 8.873, 19.449], [10.05, 5.453, 13.969], [4.216, 9.484, 19.323], [4.236, 2.022, 19.784]]}, "structure_after_r2SCAN": {"cell_angstrom": [10.5, 10.5, 30.0], "elements": "O O Si O O O O Si Si O O Si O O O Si O O Si Si Si O O Si O O O Si O O Si Si O O O O O Si Si O O O Si Si O O Si O O Si O O O O O O O O O Si O Si Si O O O O Si Si O O Si O Hf O Hf O Hf Hf O O Hf Hf O O O O Hf O O O O O O O Hf O Hf O Hf O Hf O O Hf O O Hf O O O Hf O Hf O O O O O Hf O O O Hf O O O O Hf Hf O Hf Hf Hf O O O Hf O O O O O Hf Nb O P O O O O O O O O O O O O P P P O O O P P O O Nb O O", "tags": "0111010001010011100100100000110011000100101011101110101000011010111101111122111211212222112221121111121221112222222211111211121212211212222112221111111111111111111111111111", "positions_angstrom": [[2.293, 9.936, 7.089], [7.906, 0.631, 9.82], [4.495, 7.949, 13.466], [2.673, 5.764, 10.565], [10.026, 10.475, 7.294], [9.425, 8.093, 11.552], [7.614, 9.796, 5.985], [3.198, 8.731, 6.495], [0.568, 2.601, 8.562], [3.66, 2.7, 13.255], [9.346, 1.275, 5.197], [4.258, 9.977, 11.305], [1.461, 1.271, 8.57], [9.196, 4.045, 5.329], [5.815, 2.722, 11.674], [6.819, 5.862, 9.56], [4.061, 7.73, 14.972], [6.15, 9.936, 8.141], [1.002, 10.329, 7.989], [7.113, 3.634, 11.341], [3.392, 6.002, 7.371], [3.493, 7.612, 7.648], [8.352, 2.655, 11.577], [0.441, 7.893, 5.694], [5.853, 1.203, 6.179], [0.282, 7.858, 7.336], [1.754, 5.787, 7.437], [6.083, 5.442, 6.636], [8.202, 6.606, 9.858], [5.537, 0.074, 10.579], [0.398, 6.431, 8.146], [9.341, 2.633, 6.118], [7.045, 4.26, 9.83], [3.553, 3.312, 10.618], [2.081, 8.043, 5.422], [0.166, 2.857, 7.02], [4.703, 9.292, 6.013], [2.878, 4.398, 9.657], [6.062, 10.117, 6.524], [10.09, 9.16, 5.113], [4.562, 9.45, 12.813], [6.029, 2.026, 8.64], [5.856, 5.916, 12.194], [9.2, 10.286, 5.889], [1.03, 9.505, 9.42], [1.459, 3.806, 9.17], [2.054, 9.694, 10.64], [9.614, 5.577, 7.551], [1.241, 7.4, 11.747], [4.379, 3.39, 11.994], [9.761, 2.438, 9.455], [6.267, 6.156, 8.079], [5.904, 7.178, 13.176], [4.55, 5.86, 6.17], [2.967, 0.506, 11.092], [10.116, 6.56, 5.183], [7.469, 5.895, 5.863], [5.995, 3.833, 6.64], [8.076, 2.392, 7.098], [6.379, 0.558, 9.301], [0.058, 7.316, 13.978], [9.087, 5.544, 5.974], [8.965, 1.594, 10.545], [3.85, 4.76, 8.341], [3.404, 8.781, 10.51], [3.459, 7.111, 12.521], [5.742, 6.412, 10.642], [9.504, 6.644, 10.808], [6.465, 2.39, 7.122], [9.961, 0.651, 11.391], [0.216, 6.51, 9.703], [0.062, 8.3, 12.706], [6.172, 4.419, 20.819], [7.742, 0.282, 20.271], [4.405, 0.469, 22.466], [7.897, 1.73, 24.045], [9.608, 9.903, 20.781], [0.655, 5.812, 20.421], [2.658, 3.29, 19.091], [6.143, 2.882, 24.474], [1.8, 3.312, 17.352], [4.011, 6.228, 16.264], [9.643, 4.316, 22.943], [9.653, 4.642, 20.732], [4.404, 5.718, 22.461], [9.65, 0.44, 24.419], [0.893, 0.474, 22.462], [4.399, 6.978, 24.042], [8.105, 9.753, 18.487], [6.163, 9.635, 20.798], [9.652, 8.131, 24.472], [7.9, 8.446, 22.659], [4.402, 8.445, 22.654], [6.203, 6.889, 20.079], [0.902, 5.794, 18.406], [4.398, 1.73, 24.045], [5.947, 6.209, 16.534], [4.616, 5.827, 20.344], [0.836, 1.474, 13.362], [7.756, 5.489, 16.73], [5.651, 2.38, 17.35], [0.894, 1.731, 24.044], [2.694, 10.102, 20.947], [0.894, 3.198, 22.652], [0.896, 6.981, 24.039], [6.172, 1.599, 20.624], [9.709, 2.913, 17.117], [9.032, 1.035, 17.375], [6.153, 0.44, 24.417], [4.397, 3.192, 22.65], [2.646, 5.689, 24.404], [9.65, 9.568, 22.946], [7.892, 5.724, 22.462], [2.645, 4.311, 22.94], [7.894, 3.197, 22.654], [0.888, 5.722, 22.459], [7.436, 4.54, 18.534], [4.412, 4.558, 18.797], [7.965, 1.841, 18.96], [9.681, 8.498, 18.688], [2.482, 4.644, 20.69], [2.647, 8.128, 24.47], [1.345, 2.075, 19.937], [6.12, 3.04, 19.233], [-0.034, 0.042, 18.432], [6.148, 5.689, 24.418], [8.381, 6.873, 18.191], [6.147, 8.13, 24.476], [4.52, 0.28, 20.379], [6.152, 9.564, 22.948], [7.905, 0.473, 22.464], [0.94, 0.227, 20.222], [7.903, 5.897, 20.016], [6.146, 4.315, 22.945], [1.871, 6.054, 16.089], [9.644, 2.882, 24.472], [2.647, 0.439, 24.413], [7.898, 6.978, 24.046], [2.646, 2.88, 24.47], [7.409, 1.193, 15.998], [0.238, 7.805, 17.062], [0.899, 8.448, 22.648], [9.643, 5.69, 24.414], [2.65, 9.564, 22.945], [0.667, 2.63, 15.958], [5.308, 2.156, 14.935], [2.987, 8.248, 19.016], [0.051, 3.78, 14.516], [2.764, 2.077, 15.404], [1.77, 5.227, 12.916], [8.285, 5.698, 14.576], [9.651, 5.535, 11.982], [7.126, 4.92, 12.318], [9.972, 5.589, 16.31], [4.017, 4.317, 15.261], [9.921, 9.74, 13.484], [9.705, 7.218, 20.298], [3.162, 7.318, 20.254], [4.616, 4.911, 12.456], [0.191, 0.344, 12.733], [0.656, 6.331, 16.954], [3.869, 2.87, 14.807], [0.054, 0.913, 15.929], [3.333, 7.34, 17.821], [7.136, 3.684, 15.811], [2.264, 6.28, 12.008], [6.442, 2.367, 16.059], [1.18, 9.644, 12.103], [1.517, 8.72, 19.143], [9.93, 5.468, 13.946], [3.974, 9.413, 18.914], [4.099, 1.974, 19.372]]}, "notes_on_the_results": {"note": "This is one small cell. Its step scatters from cell to cell by 0.6 to 1.2 V, depending on the layer, so only the mean of many is a prediction. A state's shares are as the DFT code divides it among the atoms, and another division would give other shares. In 30 of the 114 cells in the mean, cutting 3 bonds or fewer would part the two films. The other 84 have a mean shift of −0.62 ± 0.10 V."}, "run_times": ["melt and quench of 2 cells with the learned potential PET-MAD, 64 runs (172 atoms): 2,128 to 6,033 s each on 4 vCPUs (AMD EPYC, Intel Xeon).", "r²SCAN relaxation, 127 runs (172 atoms): 105 to 955 s each on 16 vCPUs (AMD EPYC, Intel Xeon).", "HSE06 single point, 3 runs (172 atoms): 422 to 523 s each on 16 vCPUs (AMD EPYC, Intel Xeon)."]}